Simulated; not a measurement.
{"film": "amorphous In–Ga–Zn oxide (In:Ga:Zn = 2:1:2)", "defect": "one or two trapped holes", "series": "Trapped holes in amorphous In–Ga–Zn oxide (In:Ga:Zn = 2:1:2), from site to site", "method": "Plane-wave PAW DFT in our DFT code, at the one k-point (¼, ¼, ¼) and at the film's own fixed lattice. r²SCAN found the structures, with the middle of a smooth cutoff at 330 eV in the searches and then at 540 eV. HSE06, DD-PBE0 and HISS are single points at those structures, at 510 eV. DD-PBE0 has 1/ε∞ = 0.265 of exact exchange, by the film's calculated ε∞, and HISS is a double range-separated hybrid. An even number of electrons was relaxed without spin, and then tested for a lower magnetic state in r²SCAN, but not in the hybrids. \"HSE06, relaxed\" is no single point, but has each structure converged again in HSE06. At each charge DFT relaxed starting structures about the site. Where a first round of those gave a form of the wanted sort, with an even number of electrons, a learned potential proposed more. The lowest form of that sort was taken, which needn't be the lowest in the cell. Where hops were searched, it then settled, step by step, into any lower minimum that it reaches with its charge kept, either over less than 0.2 eV or, if that minimum is no hop away, by a way no higher than its lowest hop. The film wasn't annealed about it. No atom comes or goes, and charge 0 is the perfect film. At +2 two O are bonded, as a peroxide. The first starts lay within about 3.5 Å of the chosen O, and were followed wherever they relaxed to. At +1 one hole is trapped, within 4.2 Å of the chosen O, and may lie on other atoms. A single hole counts as trapped if two atoms have at least 0.45 of its spin in r²SCAN, by Hirshfeld's moments. r²SCAN tends to spread a hole, and to distort the film too little about it. It may find none where a hybrid would, and the hybrids' single points may bind one too weakly. That, or a missed form, would make the correlation energy U too low. So a hole was also relaxed in HSE06 directly, with the metals pushed back from one O near the defect, and the spin set there. It began from r²SCAN's lowest minimum, or from the form with no hole, and r²SCAN's starts may include its result. In \"HSE06, relaxed\", levels and comparisons between sites take the lower of the two forms, unless that hole went over 4.2 Å away. Where it's over 0.1 eV the lower, those comparisons leave out the other methods' values that involve this charge, as a film's means always do. They leave out those values in every method where HSE06's hole didn't stay at the defect, and r²SCAN's lies over 0.2 eV above one that spread or went elsewhere. A formation energy has the Fermi level at the same method's conduction edge and has Kumagai and Oba's correction for a charge's images. A level (q/q′) is the Fermi level at which those charges' lowest forms tie. Unless they say otherwise, levels are counted from the same method's conduction edge in the perfect cell, with its atoms at rest, so a positive one is in the band. The valence edge is that cell's highest filled level, and a level under it means that the holes would rather be in the band. Two charges' forms may lie at different places, and what is calculated from both then includes the energy of that move. The edges are from a 2×2×2 mesh through Γ. Electrons that spread over more than a quarter of the atoms are the band's, and give no value. Atoms' charges and spins, lengths and harmonic wavenumbers are r²SCAN's, the last with all but the defect's own atoms held. A free energy adds the ideal gases, those atoms' modes and an O₂'s spin states, less the chosen O's three modes for each O of the film that those atoms include or replace, and no other change in the film's vibrations or edges. To see whether the glass itself had relaxed, each of r²SCAN's forms was undone and relaxed, which can miss a gain. A form one hop away wasn't, and may include one. It's the end of a hop that was recorded, and others may end lower. In, Ga and Zn count as bonded to O, F or N within 2.65, 2.35 and 2.5 Å, and to Cl within 0.35 more. Two anions are bonded within 2.1 Å, or 2.3 with Cl. A metal's count of O leaves out an added O₂. Its bond to O is broken or made if it passes that length by 0.15 Å on both sides. Coordinates are in Å from the middle of the defect's anions, or from the O that has most of a lone hole, as are a form's distances to the chosen site and to other forms. The film's change leaves out any atom that is added or taken out, with its bonds.", "film's_making": "The film is modelled by 7 cubic, periodic and stoichiometric cells of 161 atoms, with no surface and no hydrogen of their own. A learned potential cooled each from a melt, at 10 K/ps from 1,900 to 700 K, at no pressure. 1 more of this film's cells was dropped for beginning to crystallise. r²SCAN relaxed the cells to zero pressure, though a cube keeps a shear stress of about 1 GPa, and aged them: it put a vacancy (neutral, and +2) or a proton at each O, or a hydride beside each metal atom, relaxed, undid that and relaxed again, and kept any form that was over 0.04 eV lower with no O–O or metal–metal bond. A wider search can still find lower ones. A sputtered or ALD film isn't made so, and its structure may differ.", "known_errors": "At 30 sites of ten such defects in three compositions, r²SCAN's search was repeated with up to twice the starts and other random shakes. Of their 55 forms, 51 kept their energy within 0.05 eV. The other four differed by 0.3 to 0.5 eV (20 to 35% of r²SCAN's mean gap), two each way, so a search can miss a lower form. In cells four times as large, relaxed again in r²SCAN at the lower cutoff and with no new search, 55 formation energies moved by 0.13 eV, and 39 levels by 0.12 (root mean squares; both about 9% of that gap). Those of charged added O, of two holes and of two trapped electrons moved by up to 0.5. One lone hole spread further there. At the same structures, 16 r²SCAN levels differed in VASP by 0.04 eV, and 47 formation energies by 0.08 (root mean squares; 3 and 6% of that gap). From each method's conduction edge, 27 two-electron levels of added O, and of N, F or Cl in an O's place, lay on average 0.60 eV higher in r²SCAN than in the RPA with G₀W₀'s edge, and 0.42 higher in HSE06 (20 and 14% of G₀W₀'s gap). DD-PBE0's and HISS's differed from the RPA's by 2 and 4% of it (root mean squares).", "lab_check": "No energy or level of this defect in an amorphous film was compared with a measurement, so those and their trends with composition are unchecked. We found no sound measured energy of a peroxide of In, Ga or Zn. In crystals, the enthalpies of making Li₂O₂, SrO₂ and BaO₂ from their metals' oxides and O₂ were compared with measured ones, at 298 K and with r²SCAN's harmonic modes. HSE06's were too high by 0.29 eV for each added O (a root mean square; 49% of their size), which misses our bar of 0.2 eV, DD-PBE0's by 49%, HISS's by 41% and r²SCAN's by 27%. HSE06's changes between metals were off by 17% of the measured changes, within our bar of 50%. In crystalline β-Ga₂O₃ a spin resonance is put down to a hole that traps itself on one O, though that is disputed. r²SCAN's search found none there, which is a miss. HSE06's direct relaxation was added after that, and so doesn't count, but traps one, with its level 0.14 eV (3% of the gap) over the valence edge. HSE06's gap of amorphous InGaZnO₄ is 21% under measured ones, and DD-PBE0's and HISS's are 8 to 9% over.", "cell": {"atoms": "In28 Ga14 Zn28 O91", "side_Å": 12.72, "film's_density_g/cm³": 6.03}, "site": "cell 4, site 93, an O that was chosen for having the largest share of its cell's highest filled level in r²SCAN", "that_O_in_the_perfect_film": {"its_metals_(and_how_many_O_each_has)": "Zn at 1.85 Å (4 O), Zn at 1.90 Å (4 O), In at 2.11 Å (5 O)", "Bader_charge_e": -1.26, "electron's_potential_energy_over_the_mean_at_O_eV": 0.81, "atoms_within_3.5_Å_of_it_xyz": "O 0.00 0.00 0.00; Zn 1.40 -0.42 1.13; Zn -0.52 1.82 0.10; In -0.64 -1.96 -0.46; O -2.02 -1.01 -1.68; O -1.15 -2.25 1.60; O 0.13 0.55 -3.13; O -2.43 2.04 0.43; O 3.20 -0.42 0.18; O 0.50 3.05 1.24; O 1.62 -2.15 2.03; O 2.05 0.66 2.63; O 1.93 2.42 -1.50; O 0.93 -3.25 -0.77"}, "cell's_gap_eV": {"r²SCAN": 1.25, "HSE06": 2.37, "DD-PBE0": 3.21, "HISS": 3.31, "HSE06, relaxed": 2.43}, "calculated_static_permittivity_in_the_correction": 13.2, "charges": [{"charge": "+2", "starting_structures": "52, of which 2 shared their charge with a band, or had no bond to hold it", "it_is": "a peroxide ion", "bonds": ["O–O at 1.488 Å"], "its_anions": [{"atom": "O", "its_metals_(and_how_many_O_each_has)": "In at 2.23 Å (5 O), In at 2.35 Å (5 O)", "Bader_charge_e": -0.67}, {"atom": "O", "its_metals_(and_how_many_O_each_has)": "Zn at 2.18 Å (5 O), In at 2.28 Å (6 O), In at 2.36 Å (6 O)", "Bader_charge_e": -0.73}], "from_the_chosen_site_Å": 5.16, "film's_change": {"furthest_move": "O by 1.17 Å", "move_over_0.5_Å": "2 O, 1 In and 1 Zn", "bonds_broken": "1 In–O and 1 Zn–O", "bonds_made": "1 In–O"}, "atoms_within_3.5_Å_xyz": "O -0.44 0.52 -0.30; O 0.44 -0.52 0.30; In 0.97 1.44 -1.76; Zn 1.67 -1.62 -1.14; In -2.62 -0.30 -0.02; In -0.76 -2.49 0.83; In 1.76 -0.60 2.15; O -2.12 -1.07 1.86; O -1.99 -2.08 -0.95; O 2.37 -0.05 -2.10; O 2.00 2.60 -0.38; O 0.74 -3.20 -0.45; O 0.38 -2.19 2.57", "its_own_atoms'_wavenumbers_cm⁻¹": [851, 412, 333, 298, 252, 185], "formation_energy_eV": {"r²SCAN": 2.11, "HSE06": 2.44, "DD-PBE0": 3.17, "HISS": 3.35, "HSE06, relaxed": 2.51}, "of_which_the_images'_correction_in_r²SCAN_eV": 0.44}, {"charge": "+1", "starting_structures": "12, of which 11 spread the hole over many atoms and 1 trapped their charge on other atoms", "no_form_in_r²SCAN": "r²SCAN found none here.", "the_hole_as_it_relaxed_in_HSE06_directly,_with_that_method's_lengths_and_spins": {"atoms_with_at_least_0.1_of_the_hole's_spin": [{"atom": "O", "its_metals_(and_how_many_O_each_has)": "Zn at 1.92 Å (4 O), Zn at 2.06 Å (4 O), In at 2.48 Å (5 O)", "spin": 0.88}], "from_the_chosen_site_Å": 0.13, "from_the_other_charges'_forms_Å": {"+2": 5.3}, "film's_change": {"furthest_move": "Zn by 0.31 Å"}, "formation_energy_eV": {"HSE06, relaxed": 1.86}}}], "levels_from_the_conduction_edge_eV": {"(+2/0)": {"r²SCAN": -1.06, "HSE06": -1.22, "DD-PBE0": -1.59, "HISS": -1.67, "HSE06, relaxed": -1.25}, "(+2/+1)": {"HSE06, relaxed": -0.65}, "(+1/0)": {"HSE06, relaxed": -1.86}}, "those_levels_over_the_valence_edge_eV": {"(+2/0)": {"r²SCAN": 0.2, "HSE06": 1.15, "DD-PBE0": 1.63, "HISS": 1.63, "HSE06, relaxed": 1.17}, "(+2/+1)": {"HSE06, relaxed": 1.78}, "(+1/0)": {"HSE06, relaxed": 0.57}}, "correlation_energy_U,_the_second_electron's_level_less_the_first's_eV": {"HSE06, relaxed": -1.21}, "notes": ["HSE06's relaxation of the perfect film moved an atom by 0.7 Å, so its formation energies may include a change of the film's own."], "note_on_the_runs": "A run of rough relaxations has up to four, with the time of all and the steps of the longest.", "run_times": ["rough r²SCAN relaxations of a search, in our DFT code, 33 runs (161 atoms): 160 to 2,342 s each on 4 vCPUs (AMD EPYC, Intel Xeon).", "relaxations with a learned potential, and not DFT (161 atoms): 5 s on one shared H100.", "r²SCAN relaxation and single point, in our DFT code (161 atoms): 558 s on 8 vCPUs (Intel Xeon).", "single points in HSE06, DD-PBE0, HISS, with the search for lower states, in our DFT code (161 atoms): 49 s on one H100.", "HSE06 relaxation and single point, in our DFT code, 2 runs (161 atoms): 21 to 64 s each on one H100.", "r²SCAN force constants by finite differences, in our DFT code, 2 runs (161 atoms): 159 to 524 s each on 8 vCPUs (AMD EPYC, Intel Xeon).", "r²SCAN relaxation and single point, in our DFT code (161 atoms): 18 s on one H200.", "rough r²SCAN relaxations of a search, in our DFT code (161 atoms): 46 s on 8 vCPUs (AMD EPYC).", "single points in HSE06, DD-PBE0, HISS, with the search for lower states, in our DFT code (161 atoms): 37 s on one H200.", "HSE06 relaxation and single point, in our DFT code (161 atoms): 30 s on one H200.", "single points in r²SCAN, HSE06, DD-PBE0, HISS, with the search for lower states, in our DFT code (161 atoms): 116 s on one H200.", "single points in HSE06, with the search for lower states, in our DFT code (161 atoms): 42 s on one H200."]}